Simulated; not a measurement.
{"material": "amorphous SiO₂/largely crystalline HfO₂ with an oxide layer of 75% Ho and 25% Nb", "family": "dipole layers between amorphous silica and largely crystalline hafnia", "design": {"dopant": "Nb", "codopant": "Ho", "share": 75}, "added_cations_1e14_per_cm2": {"Ho": 5.44, "Nb": 1.81}, "method": "Learned potentials made this structure. NEP89 quenched the two films, and PET-MAD relaxed them, and then, with every mass set to 25 u, melted the middle of the stack at 5000 K, held it at 3200 K for 4.5 ps, cooled it to 1400 K in 9 ps and then to 100 K, and relaxed it. r²SCAN in our DFT code at 500 eV (PAW, Γ point, dipole correction) then relaxed it for up to 12 steps, towards 0.12 eV/Å. Atoms tagged 0 stayed where the potentials put them, and those tagged 2 moved as one body. The undoped stacks' and crystalline oxides' values were calculated beforehand in our DFT code, with the same PAW files. A threshold shift is the vacuum step of a blank, which is the same stack with a layer of HfO₂, less this stack's. The learned potential is poor for open 4f shells, so it melted Y in place of Ho, and only the DFT relaxation tells the two apart. There Ho is trivalent, with its 4f electrons held in the core, so their levels are left out of the gap.", "check_against_measurements": "This method missed its check: for six elements, differences between mean shifts were 0.32 V off, where 0.25 was allowed and predicting no change gives 0.44. That supports a large change's direction, and not its size. The other quantities are unchecked. No measured shift was compared for Ho. No measured shift was compared for Nb.", "limits": "There is no silicon channel, gate metal or fixed charge, and the layer was put at the interface by hand. The potentials have no explicit long-range electrostatics. PET-MAD's energies favour large dipoles more than r²SCAN's do, so it probably exaggerates differences between layers. The slab's free faces can set its gap. The melt's height is fixed by an assumed volume for each oxide, which the added thickness mostly repeats.", "note": "This is one small glass. Its step scatters from glass to glass by 0.6 to 1.2 V, depending on the layer, so only the mean of many is a prediction. A state's shares are as our DFT code divides it among the atoms, and another division would give other shares.", "caution": "Some of these results are doubtful; see the notes after them.", "zero_of_the_shifts": "The blank only adds HfO₂ to HfO₂, which should shift nothing, yet its vacuum step lies 0.26 ± 0.05 V from that of the stack with no layer, for an unknown cause. So the zero of these shifts is unsure by about that much, and those from the blank were mostly more negative than the measured ones.", "threshold_shift_of_all_cells_V": {"mean": -0.393, "standard_error": 0.077, "cells": 127, "mean_from_the_stack_with_no_layer": -0.137}, "r2SCAN": {"vacuum_step_hafnia_less_silica_eV": -1.18, "slab_gap_eV": 3.747, "highest_filled_state_shares": {"O": 0.96, "Si": 0.0, "Hf": 0.04, "Ho": 0.0, "Nb": 0.0}, "lowest_empty_state_shares": {"O": 0.38, "Si": 0.0, "Hf": 0.1, "Ho": 0.04, "Nb": 0.48}, "threshold_shift_V": -0.46, "largest_force_left_eV_per_angstrom": 0.317, "dopants": {"Ho": {"effective_coordination_number": 4.84, "oxygen_bond_angstrom": 2.239, "share_of_its_oxygens_on_Si": 0.33, "share_of_its_oxygens_on_Hf": 0.62}, "Nb": {"effective_coordination_number": 4.22, "oxygen_bond_angstrom": 1.92, "share_of_its_oxygens_on_Si": 0.1, "share_of_its_oxygens_on_Hf": 0.7}}, "Si_O_Si_bridges": 43, "oxygens_on_one_Si": 10, "O_O_bonds": 0}, "HSE06_on_that_structure": {"vacuum_step_hafnia_less_silica_eV": -1.315, "slab_gap_eV": 4.844}, "structure_from_the_learned_potentials": {"cell_angstrom": [10.5, 10.5, 29.0], "elements": "O O Si O Si O Si O O O O Si O Si O O Si O O O O O O Si O O O O Si O O O Si Si Si O O Si O O Si O Si O O Si Si O O Si O Si Si O Si Si O O O O O O O O O O O Si O O Si Si O O Hf Hf O O O Hf Hf O O O O Hf Hf O Hf O Hf Hf O O O O O O O Hf Hf O O O O O O O O O Hf Hf O O O Hf Hf O O Hf O Hf O O O O Hf O Hf Hf O Hf Hf O O O O O Hf O Hf O O O Ho O O O Ho O O O O O Nb Ho Ho Ho Ho Nb O O O O O O", "tags": "0000110011101101010100000011000010000101101100111010111101000110010010101112212211121221222121112122111121111221121212222122211122211222121212211111111111111111111111", "positions_angstrom": [[2.664, 7.051, 7.342], [5.564, 3.476, 7.814], [6.219, 0.589, 6.844], [2.446, 10.055, 8.754], [2.511, 3.076, 10.961], [3.017, 7.433, 13.492], [6.163, 3.412, 6.313], [1.375, 8.033, 5.309], [7.675, 7.471, 19.171], [6.626, 6.446, 9.86], [10.09, 8.188, 12.187], [8.824, 4.387, 7.131], [2.276, 4.3, 12.047], [4.986, 9.986, 13.881], [7.292, 1.156, 7.956], [0.672, 6.081, 11.106], [5.41, 6.345, 5.82], [4.016, 7.0, 9.732], [6.736, 7.254, 5.51], [9.83, 10.413, 9.276], [0.376, 8.959, 7.561], [8.032, 5.595, 7.811], [9.531, 3.603, 8.371], [0.558, 3.048, 8.393], [3.46, 4.846, 8.392], [6.916, 9.828, 6.109], [5.756, 0.346, 14.982], [7.315, 10.459, 10.313], [0.179, 8.973, 5.962], [4.008, 6.889, 5.126], [3.392, 2.081, 8.414], [5.607, 4.732, 5.496], [0.936, 5.123, 12.388], [7.649, 8.38, 6.301], [3.836, 6.4, 8.269], [9.908, 4.815, 5.99], [5.872, 1.86, 5.846], [8.767, 8.095, 13.229], [5.21, 6.528, 7.418], [0.932, 8.51, 10.077], [6.566, 9.716, 11.514], [7.77, 8.082, 7.911], [5.357, 7.105, 10.642], [9.135, 7.095, 9.854], [9.162, 8.438, 5.663], [3.307, 0.58, 7.791], [7.868, 6.796, 8.883], [7.667, 9.012, 12.49], [8.95, 1.917, 10.442], [0.934, 4.253, 5.885], [2.05, 1.729, 11.695], [4.21, 3.451, 8.677], [8.363, 0.818, 9.414], [3.373, 10.187, 14.248], [0.781, 9.654, 8.929], [4.565, 7.007, 13.547], [0.987, 2.714, 5.263], [4.011, 3.348, 10.335], [1.383, 4.032, 7.414], [1.86, 5.415, 5.252], [4.829, 0.07, 7.54], [1.232, 3.183, 9.854], [5.625, 8.668, 10.757], [2.594, 0.757, 6.336], [7.766, 3.491, 6.332], [5.535, 0.06, 12.447], [0.278, 0.039, 5.456], [2.464, 6.873, 5.722], [5.114, 6.476, 12.093], [0.528, 1.597, 7.645], [10.417, 7.45, 10.747], [1.073, 1.298, 6.115], [8.412, 6.539, 13.445], [2.721, 2.212, 15.216], [7.086, 5.456, 19.842], [2.465, 8.721, 23.454], [0.995, 8.724, 22.06], [8.724, 5.274, 18.356], [8.965, 8.732, 21.853], [2.467, 1.719, 23.453], [9.449, 8.878, 19.64], [10.328, 0.14, 20.19], [3.003, 3.21, 18.522], [1.319, 10.472, 23.874], [2.425, 0.742, 19.623], [2.466, 5.217, 23.451], [10.383, 3.47, 22.338], [1.076, 1.07, 17.048], [7.72, 5.223, 23.438], [3.764, 6.97, 23.824], [5.129, 6.972, 22.348], [0.709, 1.783, 19.053], [3.763, 10.47, 23.829], [6.185, 1.695, 18.75], [2.201, 6.023, 19.063], [5.924, 5.08, 18.28], [8.966, 1.722, 21.856], [7.664, 10.052, 19.887], [0.998, 5.22, 22.055], [5.127, 10.471, 22.35], [3.981, 5.087, 19.118], [10.4, 3.573, 15.442], [4.839, 10.335, 20.204], [1.634, 9.218, 15.935], [3.712, 8.725, 21.868], [3.912, 8.478, 18.579], [10.14, 7.103, 20.278], [4.828, 3.547, 20.262], [3.993, 0.808, 17.289], [6.241, 8.723, 22.054], [5.13, 3.471, 22.348], [5.797, 5.017, 16.176], [7.587, 3.593, 20.218], [6.243, 1.72, 22.061], [9.182, 1.858, 18.522], [10.384, 6.972, 22.336], [2.808, 9.318, 19.985], [9.016, 6.975, 23.806], [6.573, 10.47, 23.872], [7.718, 8.723, 23.44], [8.969, 5.224, 21.853], [6.071, 8.918, 19.137], [1.319, 3.472, 23.874], [9.014, 10.474, 23.816], [3.715, 1.718, 21.867], [1.261, 8.691, 18.952], [9.099, 3.316, 16.901], [0.218, 3.237, 20.34], [7.721, 1.72, 23.444], [10.381, 10.474, 22.341], [3.763, 3.467, 23.824], [6.244, 1.185, 16.652], [7.854, 1.662, 19.963], [6.243, 5.223, 22.054], [6.574, 3.475, 23.869], [1.322, 6.969, 23.869], [5.302, 6.682, 20.186], [9.014, 3.473, 23.809], [9.53, 5.2, 14.455], [3.715, 5.218, 21.867], [4.239, 1.802, 19.409], [0.997, 1.723, 22.059], [6.575, 6.974, 23.867], [6.355, 9.755, 17.487], [2.307, 7.575, 17.4], [9.402, 8.681, 14.589], [7.927, 4.541, 15.75], [5.592, 3.077, 16.255], [0.271, 5.179, 19.526], [4.971, 5.831, 14.586], [9.31, 8.723, 17.579], [0.441, 3.634, 17.886], [10.193, 4.054, 12.709], [0.269, 0.423, 13.876], [2.698, 0.573, 15.972], [1.406, 8.795, 13.741], [2.092, 3.808, 16.464], [10.447, 1.843, 12.131], [9.851, 10.429, 15.798], [8.576, 6.952, 17.232], [3.68, 5.436, 17.021], [5.344, 8.402, 13.96], [10.044, 6.313, 16.209], [8.241, 1.558, 16.184], [0.817, 5.984, 13.78], [6.986, 6.899, 16.434]]}, "structure_after_r2SCAN": {"cell_angstrom": [10.5, 10.5, 29.0], "elements": "O O Si O Si O Si O O O O Si O Si O O Si O O O O O O Si O O O O Si O O O Si Si Si O O Si O O Si O Si O O Si Si O O Si O Si Si O Si Si O O O O O O O O O O O Si O O Si Si O O Hf Hf O O O Hf Hf O O O O Hf Hf O Hf O Hf Hf O O O O O O O Hf Hf O O O O O O O O O Hf Hf O O O Hf Hf O O Hf O Hf O O O O Hf O Hf Hf O Hf Hf O O O O O Hf O Hf O O O Ho O O O Ho O O O O O Nb Ho Ho Ho Ho Nb O O O O O O", "tags": "0000110011101101010100000011000010000101101100111010111101000110010010101112212211121221222121112122111121111221121212222122211122211222121212211111111111111111111111", "positions_angstrom": [[2.664, 7.051, 7.342], [5.564, 3.476, 7.814], [6.219, 0.589, 6.844], [2.446, 10.055, 8.754], [2.527, 2.993, 10.936], [2.762, 7.801, 13.046], [6.163, 3.412, 6.313], [1.375, 8.033, 5.309], [7.448, 7.908, 18.588], [6.644, 6.479, 9.845], [9.915, 8.426, 12.204], [8.824, 4.387, 7.131], [2.256, 4.258, 11.952], [4.788, 10.284, 13.615], [7.292, 1.156, 7.956], [0.779, 6.357, 11.312], [5.41, 6.345, 5.82], [3.981, 7.023, 9.713], [6.736, 7.254, 5.51], [9.779, 10.454, 9.208], [0.376, 8.959, 7.561], [8.032, 5.595, 7.811], [9.531, 3.603, 8.371], [0.558, 3.048, 8.393], [3.46, 4.846, 8.392], [6.916, 9.828, 6.109], [5.678, 0.76, 14.485], [7.301, 10.74, 10.336], [0.179, 8.973, 5.962], [4.008, 6.889, 5.126], [3.392, 2.081, 8.414], [5.607, 4.732, 5.496], [0.999, 5.157, 12.371], [7.649, 8.38, 6.301], [3.836, 6.4, 8.269], [9.908, 4.815, 5.99], [5.872, 1.86, 5.846], [8.484, 8.265, 13.104], [5.21, 6.528, 7.418], [0.873, 8.681, 10.178], [6.396, 9.834, 11.241], [7.77, 8.082, 7.911], [5.383, 7.294, 10.47], [9.189, 7.094, 9.865], [9.162, 8.438, 5.663], [3.307, 0.58, 7.791], [7.909, 6.802, 8.887], [7.356, 9.053, 12.282], [8.971, 2.066, 10.237], [0.934, 4.253, 5.885], [1.994, 1.646, 11.628], [4.21, 3.451, 8.677], [8.355, 0.901, 9.322], [3.208, 10.661, 13.927], [0.754, 9.707, 8.915], [4.292, 7.368, 13.33], [0.987, 2.714, 5.263], [4.024, 3.307, 10.332], [1.383, 4.032, 7.414], [1.86, 5.415, 5.252], [4.829, 0.07, 7.54], [1.219, 3.155, 9.856], [5.693, 8.834, 10.208], [2.594, 0.757, 6.336], [7.766, 3.491, 6.332], [5.188, 0.051, 12.054], [0.278, 0.039, 5.456], [2.464, 6.873, 5.722], [5.154, 6.966, 12.0], [0.528, 1.597, 7.645], [10.369, 7.588, 10.841], [1.073, 1.298, 6.115], [8.285, 6.67, 13.098], [2.312, 2.615, 14.845], [6.793, 5.912, 19.294], [2.218, 9.172, 22.961], [0.748, 9.175, 21.568], [8.397, 5.737, 17.829], [8.719, 9.184, 21.36], [2.22, 2.17, 22.96], [9.178, 9.311, 19.164], [10.114, 0.543, 19.726], [2.676, 3.608, 18.077], [1.073, 10.924, 23.382], [2.16, 1.157, 19.17], [2.219, 5.668, 22.958], [10.136, 3.922, 21.845], [0.749, 1.336, 16.681], [7.473, 5.674, 22.945], [3.517, 7.421, 23.331], [4.882, 7.423, 21.855], [0.468, 2.232, 18.622], [3.516, 10.922, 23.336], [5.905, 2.098, 18.322], [1.852, 6.448, 18.619], [5.544, 5.523, 17.803], [8.719, 2.173, 21.363], [7.39, 10.472, 19.424], [0.751, 5.671, 21.562], [4.88, 10.923, 21.858], [3.568, 5.409, 18.588], [9.968, 3.59, 15.021], [4.564, 10.76, 19.734], [1.367, 9.611, 15.379], [3.465, 9.177, 21.375], [3.625, 8.886, 18.11], [9.87, 7.543, 19.792], [4.564, 3.975, 19.781], [3.731, 1.215, 16.869], [5.994, 9.174, 21.562], [4.883, 3.922, 21.855], [5.574, 5.315, 15.748], [7.329, 4.052, 19.681], [5.997, 2.171, 21.568], [8.929, 2.262, 18.178], [10.138, 7.423, 21.844], [2.506, 9.726, 19.503], [8.77, 7.426, 23.313], [6.326, 10.921, 23.38], [7.472, 9.174, 22.947], [8.722, 5.675, 21.36], [5.78, 9.278, 18.743], [1.072, 3.923, 23.382], [8.768, 10.926, 23.323], [3.469, 2.17, 21.374], [1.01, 9.097, 18.429], [8.751, 3.589, 16.545], [0.007, 3.728, 19.858], [7.474, 2.172, 22.951], [10.134, 10.926, 21.848], [3.517, 3.918, 23.331], [5.986, 1.479, 16.263], [7.53, 2.088, 19.547], [5.997, 5.674, 21.561], [6.327, 3.926, 23.376], [1.075, 7.42, 23.376], [5.142, 7.259, 19.72], [8.767, 3.924, 23.316], [9.308, 5.321, 14.138], [3.468, 5.669, 21.375], [3.959, 2.221, 18.977], [0.75, 2.174, 21.566], [6.328, 7.425, 23.375], [6.024, 10.07, 17.049], [2.079, 7.97, 16.915], [8.709, 8.84, 14.593], [7.645, 4.795, 15.278], [5.364, 3.396, 15.879], [-0.098, 5.625, 18.974], [4.549, 6.083, 14.265], [9.099, 9.187, 17.118], [0.134, 4.032, 17.375], [10.09, 4.289, 12.387], [-0.125, 0.613, 13.443], [2.368, 0.999, 15.646], [1.46, 9.511, 13.158], [1.656, 4.384, 15.816], [10.322, 2.129, 11.873], [9.565, 10.707, 15.429], [8.322, 7.453, 16.633], [3.256, 5.859, 16.579], [4.992, 8.715, 13.982], [9.815, 6.521, 15.785], [7.97, 1.789, 15.886], [0.982, 5.604, 13.935], [6.713, 7.206, 15.919]]}, "notes_on_the_results": {"known_limit": "Where our DFT code holds a lanthanide's 4f shell in the core, it uses pslibrary's PAW files with an added f projector. That projector was set by agreement with VASP, so a repeat in VASP isn't wholly independent. "}, "run_times": ["melt and quench of 2 cells with the learned potential PET-MAD, 64 runs (166 atoms): 2,017 to 4,886 s each on 4 vCPUs (AMD EPYC, Intel Xeon).", "r²SCAN relaxation in our DFT code, 128 runs (166 atoms): 128 to 1,450 s each on 16 vCPUs (AMD EPYC, Intel Xeon).", "HSE06 single point in our DFT code, 4 runs (166 atoms): 413 to 630 s each on 16 vCPUs (AMD EPYC)."]}